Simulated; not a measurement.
{"formula": "HfRhAl", "space_group": "Pnma", "property": "relaxed structure and formation energy", "method": {"name": "r²SCAN", "program": "dft", "known_error": "On alloys and other crystals with few anions or none in our tests, it missed measured formation enthalpies by 0.05 eV per atom and volumes by 1.5% on average. Its competing phases and elements may have used any of our builds. Put on one zero, their energies agreed within 0.13 meV per atom in nine of ten, but about one magnetic run in fifty ended in another state."}, "notes": ["A learned potential took the relaxation's first steps, and DFT finished it. No distortion of lower symmetry was looked for, except any that an order of spins or orbitals brings, so the crystal may be unstable against one.", "The values with spin–orbit coupling rest on a further run, with no atom moved. All the others leave it out.", "The hull is built from a list of measured and predicted phases of these elements, in the same method. Most of those were relaxed by a learned potential and then loosely by DFT, which in a few left the potential's cell as it was.", "In our tests the cohesive energies of 22 transition metals missed by 0.4 eV per atom on average, and a compound carries its elements' errors in proportion.", "The states at the Fermi level are averaged over about 0.1 eV.", "The formation energy is relative to hcp Hf, fcc Rh and fcc Al."], "values": {"formation_energy_eV_per_atom": -0.913, "energy_above_hull_meV_per_atom": 0, "cohesive_energy_eV_per_atom": 6.04, "band_gap_eV": 0.0, "states_at_fermi_level_per_eV_per_atom": 0.47, "unenhanced_sommerfeld_coefficient_mJ_per_K2_per_mol_of_atoms": 1.1, "density_g_per_cm3": 10.14, "volume_Å3_per_atom": 16.84, "magnetic_order": "none", "formation_energy_with_spin_orbit_eV_per_atom": -0.914, "band_gap_with_spin_orbit_eV": 0.0, "states_at_fermi_level_with_spin_orbit_per_eV_per_atom": 0.47, "dimensions_of_bonding": 3, "is_polar": false, "nearest_neighbours_Å": {"Rh–Al": 2.52, "Hf–Rh": 2.59}, "neighbours": {"Hf": "5 Rh (1 at 2.59, 2 at 2.80 and 2 at 3.01 Å), 6 Al at 2.94 to 3.12 Å and 4 Hf (2 at 3.32 and 2 at 3.46 Å)", "Rh": "4 Al (1 at 2.52, 1 at 2.53 and 2 at 2.60 Å) and 5 Hf (1 at 2.59, 2 at 2.80 and 2 at 3.01 Å)", "Al": "4 Rh (1 at 2.52, 1 at 2.53 and 2 at 2.60 Å), 6 Hf at 2.94 to 3.12 Å and 2 Al at 2.95 Å"}, "shortest_distances_of_other_pairs_Å": {"Rh–Rh": 3.78}, "lowest_mixture_of_other_formulas": [{"formula": "Hf2RhAl3", "space_group": "P6_3/mmc", "share_of_atoms": 0.5, "formation_energy_eV_per_atom": -0.742, "structure_is_from": "Alexandria"}, {"formula": "Rh2HfAl", "space_group": "I4/mmm", "share_of_atoms": 0.333, "formation_energy_eV_per_atom": -1.094, "structure_is_from": "OQMD"}, {"formula": "HfRh", "space_group": "Cmcm", "share_of_atoms": 0.167, "formation_energy_eV_per_atom": -0.946, "structure_is_by_analogy": true}], "energy_above_that_mixture_meV_per_atom": -20}, "structure": {"cell": {"a": 6.316, "b": 4.285, "c": 7.465}, "sites": [["Hf", "4c", 0.0254, 0.25, 0.1807], ["Rh", "4c", 0.2473, 0.25, 0.8887], ["Al", "4c", 0.1432, 0.25, 0.5621]], "relaxed_in": "r²SCAN", "before_relaxation": {"source": "a calculated one from the Open Quantum Materials Database", "space_group": "Pnma", "cell": {"a": 6.355, "b": 4.284, "c": 7.533}, "sites": [["Hf", "4c", 0.0266, 0.25, 0.1793], ["Rh", "4c", 0.2461, 0.25, 0.8873], ["Al", "4c", 0.1423, 0.25, 0.5611]]}}, "notes_on_the_results": {"notes": ["Another structure of this formula, one built by analogy with a form of HfRhGa, in space group P-62m, lies 9 meV per atom above the crystal.", "The relaxed crystal is itself among the listed phases, one from our own calculations.", "No lower state came from starting with parallel or opposed spins."]}, "run_times": {"relaxation_and_ground_state": ["The learned potential PET-MAD, first guess at the structure, which DFT may not use (12 atoms): 11 s on 4 vCPUs (AMD EPYC).", "r²SCAN single point, 8 runs (12 atoms): from 19 s to 64 s (both of those: 160 k-points, spin-polarised, light settings) on 4 vCPUs (Intel Xeon), summing to 5.0 min.", "r²SCAN single point, 3 runs (spin-polarised, light settings): from 7 s (12 atoms, 160 k-points) to 18 s (24 atoms, 80 k-points) on 16 vCPUs (AMD EPYC), summing to 41 s.", "r²SCAN relaxation (12 atoms, 200 k-points, 6 steps): 11 s on 16 vCPUs (Intel Xeon).", "r²SCAN single point with band energies (12 atoms, 224 k-points, bands at 212 k-points): 12 s on 16 vCPUs (Intel Xeon).", "r²SCAN single point with density of states (12 atoms, 108 k-points, 864-point k-mesh for the density of states): 14 s on 16 vCPUs (Intel Xeon).", "r²SCAN+SOC single point with density of states (12 atoms, 108 k-points, 864-point k-mesh for the density of states): 46 s on 16 vCPUs (AMD EPYC).", "Together these used 54 vCPU-minutes."]}}